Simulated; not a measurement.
{"material": "amorphous SiO₂/largely crystalline HfO₂ with an oxide layer of 75% B and 25% Hg", "family": "dipole layers between amorphous silica and largely crystalline hafnia", "design": {"dopant": "Hg", "codopant": "B", "share": 75}, "added_cations_1e14_per_cm2": {"B": 5.44, "Hg": 1.81}, "method": "Learned potentials made this structure. NEP89 quenched the two films, and PET-MAD relaxed them, and then, with every mass set to 25 u, melted the middle of the stack at 5000 K, held it at 3200 K for 4.5 ps, cooled it to 1400 K in 9 ps and then to 100 K, and relaxed it. r²SCAN at 500 eV (PAW, Γ point, dipole correction) then relaxed it for up to 12 steps, towards 0.12 eV/Å. Atoms tagged 0 stayed where the potentials put them, and those tagged 2 moved as one body. The undoped stacks' and crystalline oxides' values were calculated beforehand in the DFT code, with the same PAW files. A threshold shift is the vacuum step of a blank, which is the same stack with a layer of HfO₂, less this stack's.", "check_against_measurements": "This method missed its check: for six elements, differences between mean shifts were 0.32 V off, where 0.25 was allowed and predicting no change gives 0.44. That supports a large change's direction, and not its size. The other quantities are unchecked. No measured shift was compared for B. No measured shift was compared for Hg.", "limits": "There is no silicon channel, gate metal or fixed charge, and the layer was put at the interface by hand. The potentials have no explicit long-range electrostatics. PET-MAD's energies favour large dipoles more than r²SCAN's do, so it probably exaggerates differences between layers. The slab's free faces can set its gap. The melt's height is fixed by an assumed volume for each oxide, which the added thickness mostly repeats.", "note": "This is one small glass. Its step scatters from glass to glass by 0.6 to 1.2 V, depending on the layer, so only the mean of many is a prediction. A state's shares are as the DFT code divides it among the atoms, and another division would give other shares.", "zero_of_the_shifts": "The blank only adds HfO₂ to HfO₂, which should shift nothing, yet its vacuum step lies 0.26 ± 0.05 V from that of the stack with no layer, for an unknown cause. So the zero of these shifts is unsure by about that much, and those from the blank were mostly more negative than the measured ones.", "threshold_shift_of_all_cells_V": {"mean": -0.563, "standard_error": 0.1, "cells": 96, "mean_from_the_stack_with_no_layer": -0.303}, "r2SCAN": {"vacuum_step_hafnia_less_silica_eV": -0.997, "slab_gap_eV": 3.664, "highest_filled_state_shares": {"O": 0.95, "Si": 0.0, "Hf": 0.05, "Hg": 0.0, "B": 0.0}, "lowest_empty_state_shares": {"O": 0.5, "Si": 0.03, "Hf": 0.06, "Hg": 0.39, "B": 0.01}, "threshold_shift_V": -0.693, "largest_force_left_eV_per_angstrom": 0.113, "dopants": {"B": {"effective_coordination_number": 2.9, "oxygen_bond_angstrom": 1.365, "share_of_its_oxygens_on_Si": 0.24, "share_of_its_oxygens_on_Hf": 0.71}, "Hg": {"effective_coordination_number": 2.15, "oxygen_bond_angstrom": 2.027, "share_of_its_oxygens_on_Si": 0.5, "share_of_its_oxygens_on_Hf": 0.5}}, "Si_O_Si_bridges": 44, "oxygens_on_one_Si": 8, "O_O_bonds": 0}, "structure_from_the_learned_potentials": {"cell_angstrom": [10.5, 10.5, 29.0], "elements": "O O O O O O O O O Si O O Si Si O Si Si Si O O O O O O O Si O O O O O Si O O O O O O O O O O Si Si Si O Si O O O Si O O O Si Si O O Si Si Si O Si O Si Si O O Si O Si Si O Hf O O O O O O O Hf Hf O O O Hf Hf O Hf O O O Hf Hf O Hf O O O Hf O O O O O O Hf O O O O Hf O O Hf O Hf Hf O O O O Hf O Hf O O O O O Hf O Hf Hf O Hf Hf O Hf O Hf O O O O Hg B B O O Hg O B B O O O B O B O O", "tags": "1001000100101011101011011101100011011110001100100000001011101111101100002221211212211121211222111111121212112122211111221221121112222212212221221111111111111111111", "positions_angstrom": [[1.177, 2.181, 10.396], [7.977, 2.748, 7.001], [0.426, 9.484, 7.583], [2.844, 9.743, 12.407], [2.584, 2.646, 5.873], [4.185, 0.449, 6.335], [9.515, 9.741, 5.396], [1.71, 5.648, 10.109], [2.039, 4.202, 7.9], [7.746, 1.691, 8.196], [0.054, 0.343, 11.936], [6.371, 1.012, 7.74], [2.236, 1.184, 9.641], [0.568, 9.525, 5.957], [4.673, 3.343, 9.938], [5.233, 4.816, 9.706], [1.392, 6.465, 11.485], [9.56, 9.828, 8.371], [6.203, 7.806, 10.395], [1.297, 8.131, 5.459], [8.618, 6.092, 10.245], [5.977, 10.354, 10.346], [8.597, 4.931, 5.759], [9.356, 8.57, 12.376], [7.509, 2.018, 9.772], [0.683, 1.827, 11.912], [0.085, 3.268, 6.371], [7.503, 6.762, 12.445], [5.545, 5.432, 11.162], [8.351, 9.051, 7.616], [9.152, 0.88, 8.201], [5.559, 10.349, 6.993], [3.91, 3.305, 12.548], [10.429, 6.084, 12.128], [2.138, 6.81, 7.635], [1.751, 10.185, 9.947], [9.467, 9.434, 9.925], [5.899, 1.899, 11.836], [10.188, 2.962, 12.406], [9.245, 4.48, 8.343], [2.243, 1.184, 8.026], [7.773, 6.522, 7.711], [8.806, 5.941, 11.839], [2.455, 9.161, 10.948], [9.147, 3.828, 6.835], [1.614, 5.299, 5.577], [4.466, 2.486, 11.279], [8.038, 7.598, 5.374], [1.598, 0.23, 5.624], [6.657, 4.666, 8.97], [1.607, 3.85, 6.381], [4.051, 5.562, 8.893], [10.165, 6.702, 6.739], [6.602, 9.758, 5.853], [6.89, 1.03, 10.908], [1.216, 6.734, 6.3], [1.862, 1.65, 13.009], [3.402, 7.432, 14.559], [5.306, 9.017, 9.793], [2.69, 1.112, 6.456], [6.048, 6.855, 11.72], [1.34, 8.022, 11.087], [9.345, 9.889, 11.468], [3.822, 8.634, 10.3], [2.478, 0.274, 13.592], [8.066, 5.465, 8.891], [3.579, 1.307, 10.56], [8.061, 0.348, 11.766], [8.619, 6.443, 6.338], [5.19, 9.317, 8.224], [2.451, 5.576, 8.648], [8.099, 9.102, 6.004], [5.506, 3.928, 21.809], [4.036, 7.429, 23.196], [2.74, 2.182, 23.571], [5.283, 4.006, 17.919], [5.183, 9.178, 23.622], [4.89, 7.299, 12.77], [4.957, 6.291, 15.958], [8.035, 3.93, 21.619], [1.756, 5.856, 19.923], [6.622, 5.678, 22.1], [1.372, 2.182, 22.096], [1.385, 1.911, 19.846], [0.129, 3.724, 18.851], [3.761, 0.634, 14.556], [1.373, 9.18, 22.094], [0.309, 9.087, 18.311], [10.434, 2.178, 23.623], [2.902, 0.488, 19.435], [6.988, 7.74, 17.884], [2.741, 9.183, 23.569], [2.739, 5.685, 23.57], [4.036, 0.428, 23.199], [8.488, 3.911, 19.589], [4.194, 1.928, 19.693], [0.419, 5.799, 18.384], [6.782, 0.376, 18.029], [4.074, 9.318, 19.603], [5.965, 2.291, 15.912], [5.576, 9.132, 18.286], [2.786, 7.43, 21.612], [9.702, 7.39, 18.113], [5.181, 5.678, 23.622], [4.376, 8.565, 16.404], [7.99, 5.681, 23.575], [6.982, 2.291, 19.802], [5.494, 2.115, 18.298], [0.256, 3.931, 21.81], [7.01, 5.559, 19.635], [0.257, 7.431, 21.809], [10.434, 9.18, 23.622], [9.287, 7.43, 23.202], [9.498, 0.32, 17.788], [1.599, 10.02, 14.735], [5.941, 5.818, 17.657], [6.826, 9.191, 19.981], [7.891, 2.259, 15.818], [4.035, 3.928, 23.2], [8.036, 0.43, 21.617], [10.032, 5.07, 16.669], [7.992, 2.182, 23.576], [8.037, 7.429, 21.617], [3.082, 10.102, 16.169], [4.281, 0.477, 17.571], [6.623, 2.18, 22.102], [10.033, 9.212, 16.247], [7.633, 5.455, 16.511], [2.625, 6.383, 12.563], [2.786, 0.431, 21.613], [5.508, 0.43, 21.809], [9.288, 0.429, 23.2], [0.257, 0.43, 21.805], [1.371, 5.682, 22.096], [2.925, 7.491, 19.53], [5.182, 2.179, 23.626], [6.624, 9.18, 22.099], [8.195, 0.388, 19.503], [5.51, 7.429, 21.808], [9.286, 3.93, 23.203], [7.992, 9.183, 23.574], [8.213, 7.424, 19.486], [2.783, 3.93, 21.615], [10.433, 5.68, 23.624], [8.423, 4.472, 12.408], [8.6, 2.974, 14.192], [9.849, 8.798, 14.273], [0.249, 2.524, 19.451], [9.077, 3.456, 13.006], [1.695, 7.491, 17.894], [1.793, 10.447, 17.677], [4.869, 2.87, 14.272], [9.352, 9.222, 19.753], [3.634, 7.012, 13.261], [9.301, 10.339, 16.517], [9.458, 5.692, 19.806], [9.5, 2.034, 19.846], [8.5, 0.408, 15.6], [4.284, 7.376, 15.624], [8.394, 3.426, 17.414], [8.736, 4.772, 16.779], [1.569, 9.179, 19.957], [4.634, 7.038, 18.675]]}, "structure_after_r2SCAN": {"cell_angstrom": [10.5, 10.5, 29.0], "elements": "O O O O O O O O O Si O O Si Si O Si Si Si O O O O O O O Si O O O O O Si O O O O O O O O O O Si Si Si O Si O O O Si O O O Si Si O O Si Si Si O Si O Si Si O O Si O Si Si O Hf O O O O O O O Hf Hf O O O Hf Hf O Hf O O O Hf Hf O Hf O O O Hf O O O O O O Hf O O O O Hf O O Hf O Hf Hf O O O O Hf O Hf O O O O O Hf O Hf Hf O Hf Hf O Hf O Hf O O O O Hg B B O O Hg O B B O O O B O B O O", "tags": "1001000100101011101011011101100011011110001100100000001011101111101100002221211212211121211222111111121212112122211111221221121112222212212221221111111111111111111", "positions_angstrom": [[1.166, 2.175, 10.43], [7.977, 2.748, 7.001], [0.426, 9.484, 7.583], [2.714, 9.672, 12.398], [2.584, 2.646, 5.873], [4.185, 0.449, 6.335], [9.515, 9.741, 5.396], [1.672, 5.608, 10.082], [2.039, 4.202, 7.9], [7.746, 1.691, 8.196], [-0.032, 0.355, 11.928], [6.371, 1.012, 7.74], [2.203, 1.179, 9.646], [0.568, 9.525, 5.957], [4.649, 3.347, 9.953], [5.229, 4.81, 9.708], [1.333, 6.44, 11.442], [9.56, 9.828, 8.371], [6.147, 7.83, 10.433], [1.297, 8.131, 5.459], [8.581, 6.104, 10.25], [5.888, 10.375, 10.352], [8.597, 4.931, 5.759], [9.323, 8.535, 12.322], [7.494, 1.997, 9.777], [0.639, 1.817, 11.94], [0.085, 3.268, 6.371], [7.462, 6.758, 12.457], [5.531, 5.432, 11.162], [8.351, 9.051, 7.616], [9.152, 0.88, 8.201], [5.559, 10.349, 6.993], [3.826, 3.237, 12.561], [10.387, 6.064, 12.116], [2.138, 6.81, 7.635], [1.688, 10.188, 9.935], [9.434, 9.434, 9.917], [5.864, 1.909, 11.835], [10.164, 2.988, 12.397], [9.245, 4.48, 8.343], [2.243, 1.184, 8.026], [7.773, 6.522, 7.711], [8.762, 5.931, 11.844], [2.376, 9.134, 10.915], [9.147, 3.828, 6.835], [1.614, 5.299, 5.577], [4.421, 2.47, 11.279], [8.038, 7.598, 5.374], [1.598, 0.23, 5.624], [6.657, 4.666, 8.97], [1.607, 3.85, 6.381], [4.051, 5.562, 8.893], [10.165, 6.702, 6.739], [6.602, 9.758, 5.853], [6.839, 1.021, 10.907], [1.216, 6.734, 6.3], [1.773, 1.572, 13.079], [3.306, 7.262, 14.563], [5.252, 9.025, 9.8], [2.69, 1.112, 6.456], [6.004, 6.856, 11.74], [1.274, 7.979, 10.997], [9.287, 9.878, 11.458], [3.762, 8.639, 10.277], [2.316, 0.144, 13.625], [8.066, 5.465, 8.891], [3.552, 1.288, 10.552], [7.974, 0.289, 11.768], [8.619, 6.443, 6.338], [5.19, 9.317, 8.224], [2.451, 5.576, 8.648], [8.099, 9.102, 6.004], [5.317, 3.399, 21.813], [3.847, 6.899, 23.2], [2.551, 1.652, 23.575], [4.997, 3.508, 17.882], [4.994, 8.649, 23.626], [4.834, 7.27, 12.793], [4.725, 5.903, 15.952], [7.846, 3.4, 21.623], [1.564, 5.346, 19.923], [6.433, 5.149, 22.104], [1.182, 1.652, 22.1], [1.193, 1.383, 19.832], [-0.04, 3.204, 18.831], [3.605, 0.396, 14.606], [1.184, 8.651, 22.098], [0.11, 8.579, 18.306], [10.245, 1.649, 23.627], [2.713, -0.003, 19.419], [6.805, 7.186, 17.877], [2.552, 8.654, 23.573], [2.55, 5.155, 23.574], [3.847, -0.101, 23.203], [8.311, 3.409, 19.603], [4.037, 1.401, 19.754], [0.247, 5.282, 18.386], [6.558, -0.154, 18.065], [3.876, 8.821, 19.529], [5.833, 1.894, 15.826], [5.435, 8.605, 18.301], [2.597, 6.901, 21.616], [9.518, 6.886, 18.102], [4.992, 5.148, 23.626], [4.266, 8.201, 16.464], [7.801, 5.152, 23.579], [6.8, 1.786, 19.803], [5.289, 1.637, 18.33], [0.067, 3.402, 21.814], [6.827, 5.025, 19.57], [0.068, 6.901, 21.813], [10.245, 8.651, 23.626], [9.098, 6.9, 23.206], [9.362, -0.095, 17.897], [1.403, 9.847, 14.709], [5.708, 5.301, 17.642], [6.652, 8.639, 19.989], [7.73, 2.114, 15.69], [3.846, 3.398, 23.204], [7.847, -0.099, 21.621], [9.784, 4.633, 16.664], [7.803, 1.653, 23.58], [7.848, 6.9, 21.621], [2.929, 9.728, 16.138], [4.017, 0.168, 17.527], [6.434, 1.651, 22.106], [9.765, 8.875, 16.255], [7.357, 4.872, 16.358], [2.583, 6.356, 12.493], [2.596, -0.099, 21.617], [5.319, -0.099, 21.814], [9.099, -0.101, 23.204], [0.068, -0.099, 21.81], [1.182, 5.152, 22.1], [2.727, 6.988, 19.528], [4.993, 1.65, 23.63], [6.435, 8.65, 22.103], [8.007, -0.105, 19.521], [5.321, 6.9, 21.812], [9.097, 3.4, 23.207], [7.802, 8.653, 23.578], [8.038, 6.906, 19.484], [2.594, 3.401, 21.619], [10.244, 5.151, 23.628], [8.364, 4.465, 12.405], [8.434, 2.779, 14.024], [9.661, 8.657, 14.257], [0.055, 2.015, 19.461], [8.993, 3.4, 12.954], [1.508, 6.968, 17.894], [1.622, 9.885, 17.65], [4.727, 2.622, 14.267], [9.157, 8.711, 19.751], [3.572, 6.938, 13.239], [9.178, 10.077, 16.583], [9.28, 5.186, 19.802], [9.315, 1.552, 19.915], [8.519, 0.328, 15.679], [4.145, 7.049, 15.652], [8.176, 3.0, 17.477], [8.498, 4.336, 16.787], [1.375, 8.661, 19.953], [4.439, 6.498, 18.686]]}, "run_times": ["melt and quench of 2 cells with the learned potential PET-MAD, 64 runs (163 atoms): 2,008 to 6,392 s each on 4 vCPUs (AMD EPYC, Intel Xeon).", "r²SCAN relaxation, 120 runs (163 atoms): 135 to 1,587 s each on 16 vCPUs (AMD EPYC, Intel Xeon).", "HSE06 single point, 3 runs (163 atoms): 745 to 1,022 s each on 16 vCPUs (Intel Xeon)."]}